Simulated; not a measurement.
{"material": "amorphous SiO₂/largely crystalline HfO₂ with an oxide layer of 50% Ce and 50% Y", "family": "dipole layers between amorphous silica and largely crystalline hafnia", "design": {"dopant": "Y", "codopant": "Ce", "share": 50}, "added_cations_1e14_per_cm2": {"Ce": 3.63, "Y": 3.63}, "method": "Learned potentials made this structure. NEP89 quenched the two films, and PET-MAD relaxed them, and then, with every mass set to 25 u, melted the middle of the stack at 5000 K, held it at 3200 K for 4.5 ps, cooled it to 1400 K in 9 ps and then to 100 K, and relaxed it. r²SCAN at 500 eV (PAW, Γ point, dipole correction) then relaxed it for up to 12 steps, towards 0.12 eV/Å. Atoms tagged 0 stayed where the potentials put them, and those tagged 2 moved as one body. The undoped stacks' and crystalline oxides' values were calculated beforehand in the DFT code, with the same PAW files. A threshold shift is the vacuum step of a blank, which is the same stack with a layer of HfO₂, less this stack's.", "check_against_measurements": "This method missed its check: for six elements, differences between mean shifts were 0.32 V off, where 0.25 was allowed and predicting no change gives 0.44. That supports a large change's direction, and not its size. The other quantities are unchecked. No measured shift was compared for Ce. Measured with Y alone, in other stacks: −0.14 V for 0.1 nm of its oxide, and −0.22 V for 0.7 nm (Zheng et al., IEEE Transactions on Electron Devices, 2022).", "limits": "There is no silicon channel, gate metal or fixed charge, and the layer was put at the interface by hand. The potentials have no explicit long-range electrostatics. PET-MAD's energies favour large dipoles more than r²SCAN's do, so it probably exaggerates differences between layers. The slab's free faces can set its gap. The melt's height is fixed by an assumed volume for each oxide, which the added thickness mostly repeats.", "note": "This is one small glass. Its step scatters from glass to glass by 0.6 to 1.2 V, depending on the layer, so only the mean of many is a prediction. A state's shares are as the DFT code divides it among the atoms, and another division would give other shares.", "zero_of_the_shifts": "The blank only adds HfO₂ to HfO₂, which should shift nothing, yet its vacuum step lies 0.26 ± 0.05 V from that of the stack with no layer, for an unknown cause. So the zero of these shifts is unsure by about that much, and those from the blank were mostly more negative than the measured ones.", "threshold_shift_of_all_cells_V": {"mean": -0.413, "standard_error": 0.062, "cells": 125, "mean_from_the_stack_with_no_layer": -0.145}, "r2SCAN": {"vacuum_step_hafnia_less_silica_eV": -1.392, "slab_gap_eV": 1.821, "highest_filled_state_shares": {"O": 0.91, "Si": 0.01, "Hf": 0.04, "Y": 0.0, "Ce": 0.03}, "lowest_empty_state_shares": {"O": 0.05, "Si": 0.0, "Hf": 0.01, "Y": 0.0, "Ce": 0.94}, "threshold_shift_V": 0.003, "largest_force_left_eV_per_angstrom": 1.612, "dopants": {"Ce": {"effective_coordination_number": 5.49, "oxygen_bond_angstrom": 2.236, "share_of_its_oxygens_on_Si": 0.14, "share_of_its_oxygens_on_Hf": 0.73}, "Y": {"effective_coordination_number": 4.86, "oxygen_bond_angstrom": 2.216, "share_of_its_oxygens_on_Si": 0.56, "share_of_its_oxygens_on_Hf": 0.44}}, "Si_O_Si_bridges": 42, "oxygens_on_one_Si": 12, "O_O_bonds": 0}, "structure_from_the_learned_potentials": {"cell_angstrom": [10.5, 10.5, 29.0], "elements": "O O O Si O O Si Si O O O O O O Si O O Si Si O O O Si O O Si Si Si Si O O O Si Si O O O O O O O O O Si O Si O O O O O O Si Si Si O Si O Si O Si O O Si O Si Si O O O O O O O Hf O O O Hf O O O Hf O O O O Hf Hf Hf O Hf Hf Hf O Hf Hf O Hf O Hf Hf O O O Hf Hf O O O O O Hf O O O Hf O O O Hf Hf O Hf O Hf Hf O O O O O O O O O Hf O O O O O O O Y O O Y O O Ce O Ce O Y O Ce O O O Ce O Y O O O", "tags": "0010101110110011100001100000111101010111100011001100110001111111000011002121222112111212221121211121112122122111121222122221211111122211222212121111111111111111111111", "positions_angstrom": [[1.993, 1.491, 8.711], [4.124, 2.274, 7.314], [1.612, 9.292, 12.085], [9.264, 4.665, 5.789], [8.574, 8.738, 9.658], [5.684, 2.677, 5.282], [4.889, 9.75, 9.335], [1.724, 5.45, 13.026], [8.199, 0.721, 10.198], [8.797, 4.752, 7.344], [6.959, 9.414, 11.616], [1.28, 5.701, 9.361], [2.145, 7.383, 7.774], [10.11, 0.345, 8.466], [7.267, 5.249, 10.806], [9.572, 8.505, 12.382], [3.182, 3.68, 9.585], [0.971, 0.713, 7.703], [4.201, 2.12, 5.708], [4.209, 0.537, 5.346], [8.827, 8.846, 5.799], [0.035, 1.115, 16.35], [8.73, 10.239, 9.033], [0.707, 1.694, 6.42], [6.186, 9.282, 5.778], [2.077, 8.446, 6.541], [9.853, 7.606, 6.109], [4.667, 9.713, 6.167], [3.142, 1.673, 13.676], [4.1, 8.838, 12.791], [8.822, 4.896, 11.157], [6.943, 4.812, 9.228], [0.854, 7.152, 8.738], [9.6, 3.491, 10.829], [7.365, 2.613, 7.413], [6.169, 4.646, 11.761], [4.688, 10.034, 7.755], [5.877, 8.455, 9.451], [0.955, 6.775, 12.534], [0.617, 8.014, 10.097], [3.998, 3.012, 13.504], [10.065, 7.369, 7.735], [2.804, 2.816, 5.135], [7.881, 3.848, 8.331], [3.558, 9.524, 10.257], [6.852, 0.489, 11.067], [1.689, 9.894, 7.146], [1.978, 3.761, 7.412], [0.705, 3.583, 10.591], [7.25, 6.87, 11.034], [3.549, 8.567, 5.866], [7.71, 10.076, 7.802], [3.145, 9.731, 11.836], [1.955, 4.542, 10.271], [2.926, 2.761, 8.281], [8.186, 3.61, 5.116], [1.425, 3.113, 6.027], [5.63, 0.534, 9.994], [4.945, 8.608, 14.182], [6.596, 1.511, 12.246], [7.195, 8.319, 10.398], [9.473, 2.564, 12.142], [3.314, 0.774, 12.315], [0.488, 8.135, 11.756], [9.304, 6.249, 5.373], [7.235, 2.443, 5.791], [7.643, 9.903, 6.192], [7.726, 0.898, 5.5], [8.907, 3.112, 9.392], [2.63, 5.047, 11.685], [0.268, 4.088, 5.456], [0.856, 7.983, 5.558], [8.251, 4.843, 23.831], [9.292, 8.309, 20.046], [1.707, 3.09, 23.455], [1.396, 6.272, 17.911], [8.249, 1.344, 23.827], [0.236, 10.091, 22.07], [9.622, 8.34, 22.356], [4.085, 1.327, 20.124], [6.177, 9.683, 14.33], [0.234, 3.092, 22.068], [5.391, 8.305, 18.621], [9.238, 6.255, 18.061], [1.362, 3.121, 18.197], [2.959, 10.098, 21.872], [6.777, 8.271, 20.092], [1.708, 10.091, 23.457], [1.708, 6.59, 23.451], [6.959, 6.59, 23.459], [9.356, 1.361, 20.215], [2.758, 3.055, 19.745], [4.374, 8.343, 22.354], [2.71, 10.101, 19.701], [3.002, 8.343, 23.823], [7.956, 10.056, 19.76], [7.994, 6.586, 19.744], [6.698, 3.48, 18.055], [6.955, 3.09, 23.456], [4.087, 8.295, 20.2], [7.958, 3.119, 19.753], [10.242, 2.585, 13.975], [0.559, 1.342, 23.883], [6.813, 4.882, 20.13], [3.002, 4.84, 23.822], [9.622, 1.341, 22.356], [0.155, 1.437, 18.507], [5.811, 8.345, 23.884], [5.484, 3.09, 22.066], [6.323, 3.889, 14.825], [1.584, 8.305, 19.657], [1.582, 1.344, 20.006], [8.668, 0.347, 16.14], [2.96, 6.592, 21.868], [9.235, 10.322, 18.188], [5.486, 6.593, 22.069], [4.369, 1.34, 22.356], [0.561, 4.844, 23.881], [8.278, 6.306, 14.816], [8.21, 10.091, 21.872], [6.957, 10.091, 23.456], [9.62, 4.841, 22.356], [8.252, 8.341, 23.829], [5.384, 4.888, 18.684], [0.561, 8.338, 23.882], [2.649, 6.596, 19.717], [0.159, 4.748, 18.627], [2.832, 5.802, 14.197], [6.539, 6.566, 18.144], [4.112, 3.269, 18.215], [8.568, 1.27, 14.374], [8.208, 6.591, 21.873], [0.236, 6.59, 22.062], [5.81, 4.841, 23.88], [6.635, 9.826, 18.157], [9.365, 4.863, 20.233], [4.373, 4.841, 22.352], [5.808, 1.34, 23.882], [2.955, 3.087, 21.869], [3.001, 1.343, 23.832], [4.09, 4.898, 20.233], [8.206, 3.095, 21.872], [1.242, 8.388, 16.163], [5.488, 10.092, 22.063], [7.966, 8.228, 13.812], [6.797, 1.27, 16.382], [1.579, 4.859, 20.068], [4.945, 5.012, 13.393], [1.559, 1.559, 14.124], [4.01, 6.597, 18.096], [0.003, 8.287, 17.879], [8.896, 8.999, 15.708], [5.429, 1.346, 18.088], [4.04, 9.923, 18.143], [2.086, 10.424, 15.898], [3.872, 8.612, 15.438], [7.933, 4.877, 16.056], [1.443, 10.321, 18.046], [5.662, 7.142, 14.051], [6.867, 1.374, 19.755], [6.216, 1.708, 14.282], [9.337, 3.136, 18.277], [2.761, 6.873, 16.101], [0.785, 4.257, 13.514], [3.872, 0.951, 14.988], [9.46, 3.695, 15.457]]}, "structure_after_r2SCAN": {"cell_angstrom": [10.5, 10.5, 29.0], "elements": "O O O Si O O Si Si O O O O O O Si O O Si Si O O O Si O O Si Si Si Si O O O Si Si O O O O O O O O O Si O Si O O O O O O Si Si Si O Si O Si O Si O O Si O Si Si O O O O O O O Hf O O O Hf O O O Hf O O O O Hf Hf Hf O Hf Hf Hf O Hf Hf O Hf O Hf Hf O O O Hf Hf O O O O O Hf O O O Hf O O O Hf Hf O Hf O Hf Hf O O O O O O O O O Hf O O O O O O O Y O O Y O O Ce O Ce O Y O Ce O O O Ce O Y O O O", "tags": "0010101110110011100001100000111101010111100011001100110001111111000011002121222112111212221121211121112122122111121222122221211111122211222212121111111111111111111111", "positions_angstrom": [[1.993, 1.491, 8.711], [4.124, 2.274, 7.314], [1.837, 9.24, 12.113], [9.264, 4.665, 5.789], [8.56, 8.681, 9.61], [5.684, 2.677, 5.282], [4.924, 9.712, 9.303], [1.509, 5.597, 12.868], [8.252, 0.678, 10.203], [8.797, 4.752, 7.344], [6.943, 9.386, 11.556], [1.137, 5.664, 9.297], [2.145, 7.383, 7.774], [10.11, 0.345, 8.466], [7.382, 5.209, 10.864], [9.736, 8.957, 12.16], [3.204, 3.738, 9.552], [0.971, 0.713, 7.703], [4.201, 2.12, 5.708], [4.209, 0.537, 5.346], [8.827, 8.846, 5.799], [-0.599, 1.837, 15.823], [8.747, 10.206, 9.02], [0.707, 1.694, 6.42], [6.186, 9.282, 5.778], [2.077, 8.446, 6.541], [9.853, 7.606, 6.109], [4.667, 9.713, 6.167], [3.256, 2.027, 13.45], [4.231, 9.281, 12.999], [8.943, 4.864, 11.116], [6.971, 4.772, 9.312], [0.854, 7.152, 8.738], [9.662, 3.439, 10.712], [7.365, 2.613, 7.413], [6.355, 4.626, 11.95], [4.688, 10.034, 7.755], [5.847, 8.361, 9.418], [0.704, 6.896, 12.392], [0.73, 8.122, 10.021], [4.037, 3.366, 13.082], [10.065, 7.369, 7.735], [2.804, 2.816, 5.135], [7.881, 3.848, 8.331], [3.672, 9.541, 10.323], [6.865, 0.478, 10.986], [1.689, 9.894, 7.146], [1.978, 3.761, 7.412], [0.764, 3.498, 10.504], [7.274, 6.836, 11.036], [3.549, 8.567, 5.866], [7.71, 10.076, 7.802], [3.26, 9.922, 11.861], [1.92, 4.553, 10.17], [2.926, 2.761, 8.281], [8.186, 3.61, 5.116], [1.425, 3.113, 6.027], [5.731, 0.481, 9.845], [5.23, 8.818, 14.21], [6.422, 1.543, 12.032], [7.179, 8.272, 10.335], [9.485, 2.45, 11.953], [3.239, 1.006, 12.15], [0.579, 8.334, 11.649], [9.304, 6.249, 5.373], [7.235, 2.443, 5.791], [7.643, 9.903, 6.192], [7.726, 0.898, 5.5], [8.941, 3.081, 9.313], [2.478, 5.211, 11.56], [0.268, 4.088, 5.456], [0.856, 7.983, 5.558], [7.931, 5.49, 23.199], [8.973, 8.927, 19.49], [1.387, 3.737, 22.823], [1.112, 6.895, 17.364], [7.929, 1.991, 23.194], [-0.085, 10.738, 21.437], [9.302, 8.987, 21.724], [3.772, 1.978, 19.48], [6.504, 9.753, 14.503], [-0.087, 3.739, 21.435], [5.046, 8.946, 17.793], [8.955, 6.912, 17.514], [1.028, 3.792, 17.584], [2.638, 10.745, 21.239], [6.442, 8.915, 19.32], [1.388, 10.738, 22.825], [1.388, 7.237, 22.818], [6.638, 7.238, 22.826], [9.04, 2.094, 19.549], [2.436, 3.682, 19.125], [4.054, 8.99, 21.721], [2.406, 10.791, 19.083], [2.682, 8.99, 23.191], [7.609, 10.653, 19.133], [7.675, 7.248, 19.115], [6.371, 4.074, 17.515], [6.634, 3.737, 22.823], [3.794, 8.974, 19.504], [7.661, 3.741, 19.124], [9.998, 2.69, 13.847], [0.239, 1.989, 23.251], [6.504, 5.539, 19.517], [2.682, 5.487, 23.189], [9.301, 1.988, 21.723], [-0.21, 2.109, 17.818], [5.49, 8.992, 23.251], [5.164, 3.737, 21.433], [5.775, 4.69, 14.73], [1.289, 8.974, 19.039], [1.255, 1.988, 19.364], [8.063, 0.516, 15.726], [2.64, 7.24, 21.235], [8.973, 10.861, 17.673], [5.166, 7.24, 21.436], [4.049, 1.987, 21.723], [0.241, 5.491, 23.249], [8.659, 6.644, 14.552], [7.889, 10.738, 21.24], [6.637, 10.738, 22.823], [9.3, 5.488, 21.724], [7.932, 8.988, 23.197], [5.069, 5.517, 18.104], [0.241, 8.985, 23.25], [2.358, 7.245, 19.162], [-0.142, 5.417, 18.091], [2.675, 6.043, 13.924], [6.246, 7.14, 17.447], [3.79, 3.917, 17.588], [8.369, 1.201, 13.894], [7.888, 7.238, 21.241], [-0.084, 7.238, 21.429], [5.489, 5.488, 23.248], [6.403, 10.425, 17.358], [9.039, 5.476, 19.639], [4.053, 5.488, 21.719], [5.488, 1.988, 23.25], [2.635, 3.734, 21.236], [2.68, 1.99, 23.199], [3.778, 5.512, 19.631], [7.886, 3.742, 21.239], [1.332, 8.93, 15.627], [5.168, 10.739, 21.43], [8.213, 8.523, 13.561], [6.673, 2.031, 15.855], [1.272, 5.497, 19.521], [4.723, 5.457, 13.038], [1.69, 1.919, 14.02], [3.722, 7.158, 17.61], [-0.191, 8.925, 17.283], [8.976, 9.255, 15.53], [5.154, 2.07, 17.355], [3.72, 10.633, 17.468], [2.331, 10.808, 15.567], [4.291, 8.746, 15.582], [7.599, 5.422, 15.599], [1.136, 11.012, 17.389], [5.827, 7.359, 13.795], [6.56, 1.964, 19.069], [6.531, 2.71, 13.755], [8.99, 3.905, 17.552], [2.553, 7.249, 15.701], [0.564, 4.453, 13.445], [4.108, 1.413, 14.724], [8.295, 3.82, 14.305]]}, "run_times": ["melt and quench of 2 cells with the learned potential PET-MAD, 64 runs (166 atoms): 2,122 to 6,489 s each on 4 vCPUs (AMD EPYC, Intel Xeon).", "r²SCAN relaxation, 128 runs (166 atoms): 437 to 18,633 s each on 16 vCPUs (AMD EPYC, Intel Xeon).", "HSE06 single point, 4 runs (166 atoms): 492 to 839 s each on 16 vCPUs (AMD EPYC)."]}